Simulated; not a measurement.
{"guest": "Hf", "face": "Cu(100)", "about": "Hf in place of Cu, from the face inwards. That bears on whether it gathers at the face of a growing film of Cu, or is buried in it.", "method": "Plane-wave PAW DFT in VASP 6.6.1, with its usual datasets at 450 eV. rev-vdW-DF2 made the structures, from the proposals of the learned potential PET-MAD. RPBE, BEEF-vdW and r²SCAN+rVV10 are single points on those, with all lengths scaled to each one's own lattice. The face is an ideal one, in a small cell with no other defect, and energies are electronic unless they say otherwise. The slab is Cu63, 10.8 Å thick with its lowest 18 atoms held, in a cell of 0.59 nm² by 24.3 Å. Its k-mesh is 3×3 for structures and 7×7 for energies, which are extrapolated from a Gaussian smearing of 0.2 eV, and have a dipole correction. The slab's runs have no spin, and each state was tested for a magnet from one start in rev-vdW-DF2. Against rev-vdW-DF2's, lengths are +2.0% in RPBE, +1.6% in BEEF-vdW, -1.0% in r²SCAN+rVV10. The guest is counted from solid Hf, and the atom that it replaces from solid Cu.", "search": "One Cu atom was replaced in each of 4 of its planes. At each site, PET-MAD relaxed 32 starts up to 1.5 Å off the site, and DFT the lowest one or two that stayed within 2.4 Å of it and left the other atoms on theirs. Any structure in which whole planes of the film had slid was set aside, even if lower, since these values are for the unfaulted film. The guest may be lower between the atoms, on top of the face, or where a neighbour has filled the site, none of which is sought here, and nor is any barrier.", "known_errors": ["Our check against measurements, mostly quoted ones, had only lone atoms in pure metals, with no halogen and only two on a lattice site. It added the interstitials' zero-point energies. For the deepest H's energy against the enthalpy of solution in the bulk, in 14 cases (H), rev-vdW-DF2 was off by a mean 0.11 eV (24% of their mean size), and by 21% in the changes between them, which met our mark. The first figure is 42% in RPBE, 52% in BEEF-vdW and 23% in r²SCAN+rVV10. For the face's state against the deepest, beside the enthalpy of segregation, in 15 cases (C, S, Si and H), rev-vdW-DF2 was off by a mean 0.29 eV (23% of their mean size), and by 56% in the changes between them, which missed our mark. The first figure is 25% in RPBE, 25% in BEEF-vdW and 30% in r²SCAN+rVV10. Those on a lattice site were off by 0.70 eV (50%) and 0.75 eV (79%), against measurements that we had marked beforehand as weak.", "In random samples, the differences between a case's states and tops moved by a mean 0.01 eV (1% of their mean size) and at most 0.10 eV, in 174 cases, with two more k-points each way in rev-vdW-DF2. Lone atoms' formation energies then moved by a mean 0.01 eV (1% of their mean size) and at most 0.14 eV, in 171 cases. The Bader charges' grid wasn't tested.", "Our DFT code, a second code with its own datasets, differed on the energies between states and tops by a mean 0.02 eV (1% of their mean size) and at most 0.14 eV, in 122 cases, and in r²SCAN+rVV10 by a mean 0.02 eV (1% of their mean size) and at most 0.15 eV, in 122 cases. It didn't repeat the formation energies.", "On lattice sites, a larger slab moved those differences in rev-vdW-DF2 by a mean 0.11 eV (13% of their mean size) and at most 0.53 eV, in 18 cases, and the formation energies by a mean 0.09 eV (5% of their mean size) and at most 0.59 eV, in 20 cases.", "Between the atoms, a larger slab moved those differences in rev-vdW-DF2 by a mean 0.08 eV (4% of their mean size) and at most 0.37 eV, in 9 cases, and the formation energies by a mean 0.05 eV (4% of their mean size) and at most 0.20 eV, in 9 cases.", "With three times the starts, on the same potential, 1 of 119 states and 1 of 15 tops were new or over 0.05 eV lower."], "sites": [{"site_under_the_outermost_atoms_Å": 0.0, "the_guest_lies": "in the site", "formation_energy_eV": {"rev-vdW-DF2": 0.42, "RPBE": 0.57, "BEEF-vdW": 0.68, "r²SCAN+rVV10": 0.42, "range": "0.26 eV, 50% of their mean size", "signs": "agree"}, "energy_over_that_at_5.4_Å_eV": {"rev-vdW-DF2": 0.29, "RPBE": 0.42, "BEEF-vdW": 0.5, "r²SCAN+rVV10": 0.13, "range": "0.37 eV, 110% of their mean size", "signs": "agree"}, "in_rev-vdW-DF2": {"move_off_the_site_Å": 0.31, "height_over_the_clean_face's_outermost_atoms_Å": 0.31, "nearest_neighbours_Å": {"Cu": [2.62, 2.62, 2.62, 2.62, 2.72, 2.72, 2.72, 2.72]}, "bader_charge_e": 1.27, "largest_move_of_a_film_atom_Å": 0.07, "it_and_its_neighbours_Å": "Hf 0.00 0.00 0.31; Cu 2.61 0.00 0.03; Cu 0.00 2.61 0.03; Cu 0.00 -2.61 0.02; Cu -2.61 0.00 0.02; Cu 1.27 1.27 -1.73; Cu 1.27 -1.27 -1.74; Cu -1.27 1.27 -1.74; Cu -1.27 -1.27 -1.74"}}, {"site_under_the_outermost_atoms_Å": 1.8, "the_guest_lies": "in the site", "formation_energy_eV": {"rev-vdW-DF2": 0.01, "RPBE": 0.03, "BEEF-vdW": 0.09, "r²SCAN+rVV10": 0.16, "range": "0.15 eV, of values near zero", "signs": "too near zero to tell"}, "energy_over_that_at_5.4_Å_eV": {"rev-vdW-DF2": -0.12, "RPBE": -0.11, "BEEF-vdW": -0.1, "r²SCAN+rVV10": -0.13, "range": "0.03 eV, 26% of their mean size", "signs": "agree"}, "in_rev-vdW-DF2": {"move_off_the_site_Å": 0.13, "height_over_the_clean_face's_outermost_atoms_Å": -1.62, "nearest_neighbours_Å": {"Cu": [2.59, 2.6, 2.6, 2.6, 2.61, 2.61, 2.62, 2.62, 2.67, 2.67, 2.67, 2.67]}, "bader_charge_e": 1.36, "largest_move_of_a_film_atom_Å": 0.23, "it_and_its_neighbours_Å": "Hf 0.00 0.00 -1.62; Cu 0.00 -2.59 -1.67; Cu 2.59 0.00 -1.67; Cu -2.60 0.00 -1.67; Cu 0.00 2.60 -1.67; Cu 1.31 -1.31 0.22; Cu -1.31 -1.31 0.22; Cu 1.31 1.31 0.22; Cu -1.31 1.31 0.22; Cu 1.31 -1.31 -3.55; Cu -1.31 -1.31 -3.55; Cu 1.31 1.31 -3.55; Cu -1.31 1.31 -3.55"}}, {"site_under_the_outermost_atoms_Å": 3.6, "the_guest_lies": "in the site", "formation_energy_eV": {"rev-vdW-DF2": 0.22, "RPBE": 0.23, "BEEF-vdW": 0.27, "r²SCAN+rVV10": 0.39, "range": "0.17 eV, 61% of their mean size", "signs": "agree"}, "energy_over_that_at_5.4_Å_eV": {"rev-vdW-DF2": 0.09, "RPBE": 0.08, "BEEF-vdW": 0.08, "r²SCAN+rVV10": 0.1, "range": "0.02 eV, of values near zero", "signs": "agree"}, "in_rev-vdW-DF2": {"move_off_the_site_Å": 0.06, "height_over_the_clean_face's_outermost_atoms_Å": -3.5, "nearest_neighbours_Å": {"Cu": [2.6, 2.6, 2.6, 2.6, 2.64, 2.64, 2.64, 2.64, 2.67, 2.67, 2.67, 2.67]}, "bader_charge_e": 1.36, "largest_move_of_a_film_atom_Å": 0.18, "it_and_its_neighbours_Å": "Hf 0.00 0.00 -3.50; Cu 0.00 -2.60 -3.47; Cu -2.60 0.00 -3.47; Cu 2.60 0.00 -3.47; Cu 0.00 2.60 -3.47; Cu 1.31 1.32 -5.37; Cu 1.31 -1.32 -5.37; Cu -1.32 1.32 -5.37; Cu -1.32 -1.32 -5.37; Cu -1.31 -1.31 -1.58; Cu 1.31 -1.31 -1.58; Cu -1.31 1.32 -1.58; Cu 1.31 1.32 -1.58"}}, {"site_under_the_outermost_atoms_Å": 5.4, "the_guest_lies": "in the site", "formation_energy_eV": {"rev-vdW-DF2": 0.13, "RPBE": 0.15, "BEEF-vdW": 0.18, "r²SCAN+rVV10": 0.29, "range": "0.16 eV, 85% of their mean size", "signs": "agree"}, "in_rev-vdW-DF2": {"move_off_the_site_Å": 0.1, "height_over_the_clean_face's_outermost_atoms_Å": -5.26, "nearest_neighbours_Å": {"Cu": [2.6, 2.6, 2.6, 2.6, 2.65, 2.65, 2.65, 2.65, 2.65, 2.65, 2.65, 2.65]}, "bader_charge_e": 1.35, "largest_move_of_a_film_atom_Å": 0.23, "it_and_its_neighbours_Å": "Hf 0.00 0.00 -5.26; Cu 2.60 0.00 -5.28; Cu 0.00 -2.60 -5.28; Cu 0.00 2.60 -5.28; Cu -2.60 0.00 -5.28; Cu 1.32 -1.32 -3.38; Cu -1.32 -1.32 -3.38; Cu 1.32 1.32 -3.38; Cu -1.32 1.32 -3.39; Cu 1.31 -1.31 -7.17; Cu -1.31 -1.31 -7.17; Cu -1.31 1.31 -7.17; Cu 1.31 1.31 -7.17"}}], "run_times": ["rev-vdW-DF2 single points on a crystal at several volumes in VASP, 2 runs (1 to 2 atoms): 280 to 406 s each on 16 vCPUs (AMD EPYC, Intel Xeon).", "RPBE single points on a crystal at several volumes in VASP, 2 runs (1 to 2 atoms): 24 to 37 s each on 16 vCPUs (AMD EPYC).", "BEEF-vdW single points on a crystal at several volumes in VASP, 2 runs (1 to 2 atoms): 333 to 448 s each on 16 vCPUs (AMD EPYC).", "r²SCAN+rVV10 single points on a crystal at several volumes in VASP, 2 runs (1 to 2 atoms): 81 to 334 s each on 16 vCPUs (AMD EPYC, Intel Xeon).", "a search with the learned potential PET-MAD, 5 runs (63 atoms): 51 to 82 s each on 16 vCPUs (AMD EPYC).", "rev-vdW-DF2 relaxation of a slab in VASP, with the learned potential PET-MAD choosing the steps, 6 runs (63 atoms): 480 to 1,639 s each on 16 vCPUs (AMD EPYC).", "rev-vdW-DF2 single point on a slab in VASP, with Bader's charges by critic2, 5 runs (63 atoms): 1,084 to 2,137 s each on 16 vCPUs (AMD EPYC).", "RPBE, BEEF-vdW and r²SCAN+rVV10 single points on a slab in VASP, 5 runs (63 atoms): 5,183 to 10,954 s each on 16 vCPUs (AMD EPYC, Intel Xeon).", "rev-vdW-DF2 test for spin in VASP, 5 runs (63 atoms): 1,536 to 6,370 s each on 16 vCPUs (AMD EPYC, Intel Xeon)."]}